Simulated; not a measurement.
{"formula": "WOF3", "space_group": "P2_12_12_1", "property": "magnetic ground state among collinear orders", "method": {"name": "r²SCAN+U (U = 3 eV on W)", "program": "dft", "known_error": "On oxides and halides with a U in our tests, it told rightly whether a magnet has a net moment or is an antiferromagnet in 158 of 184, missed measured ordered moments by 0.3 μB on average, and gave an order to 10 of 11 that really have none. Its competing phases and elements may have used one too. Put on one zero, their energies agreed within 0.13 meV per atom in nine of ten, but about one magnetic run in fifty ended in another state."}, "notes": ["The moments are spins alone, and a site's is that within a sphere whose radius is about 0.4 of its atom's shortest bond. That holds only a third to three quarters of a 4d or 5d ion's spin.", "A label such as F1 counts that element's sites, in the structure's order.", "The values with spin–orbit coupling rest on a further run, with no atom moved and the spins started along c. All the others leave it out.", "The gap in r²SCAN+U may be too narrow, but a U on Mo or W can also open a gap in a crystal that is really a metal.", "The magnetic orders were compared without spin–orbit coupling, which is strong on W, and can change which is lowest.", "A U can give moments to a compound with one d electron that really has none, as it does the metal SrVO₃, and VO₂, whose ions really pair."], "caution": "Some of these results are doubtful; see the notes after them.", "values": {"magnetic_order": "antiferromagnetic", "kind_of_order_is_decided_in_this_method": true, "net_moment_μB_per_formula_unit": 0.0, "site_moments_μB": {"W": [0.42, -0.42], "O": [0.06, -0.06], "F1": [0.06, -0.06]}, "with_spin_orbit": {"sizes_of_spin_moments_μB": {"W": 0.41}}, "without_it_on_the_same_k_points": {"sizes_of_spin_moments_μB": {"W": 0.42}}, "list_of_orders": [{"order": "the ground state's order (spins opposed in none of the W–W pairs at 3.75 Å, all at 3.91 Å and half at 4.93 Å)", "energy_meV_per_magnetic_atom": -3.4}, {"order": "spins opposed in none of the W–W pairs at 3.75 Å, half at 3.91 Å and 3/4 at 4.93 Å", "energy_meV_per_magnetic_atom": -1.8}, {"order": "parallel spins", "energy_meV_per_magnetic_atom": 0}, {"order": "spins opposed in half of the W–W pairs at 3.75 Å, all at 3.91 Å and half at 4.93 Å", "energy_meV_per_magnetic_atom": 17.0}, {"order": "spins opposed in all of the W–W pairs at 3.75 Å, all at 3.91 Å and half at 4.93 Å", "energy_meV_per_magnetic_atom": 37}]}, "structure": {"cell": {"a": 5.103, "b": 5.555, "c": 9.226}, "sites": [["W", "4a", 0.1521, 0.1272, 0.1424], ["O", "4a", 0.0152, 0.3785, 0.2418], ["F", "4a", 0.0286, 0.8982, 0.7407], ["F", "4a", 0.1712, 0.6448, 0.4978], ["F", "4a", 0.2394, 0.1052, 0.5097]], "relaxed_in": "r²SCAN+U (U = 3 eV on W)", "starting_structure": "a calculated one from the Materials Project"}, "ground_state": {"method": "r²SCAN+U", "program": "dft", "energy_above_hull_meV_per_atom": 0}, "notes_on_the_results": {"notes": ["By their coarse meshes of k-points, the list's energies can be several meV off.", "Spins are parallel out to 3.75 Å, and opposed in all of the W–W pairs at 3.91 Å and in half at 4.93 Å. The spins form alternating (010) layers, 1.4 Å apart. The pairs that O or F bridges at over 140° are W–O–W at 3.75 Å (175°), all parallel; and W–F–W at 3.91 Å (141°), all opposed.", "This is the lowest state found from 13 collinear starts. The list's distances and energies, per W, are from rougher runs with fewer k-points, on the structure relaxed from parallel spins. With the full k-points, and relaxed only where that promised a gain, this state lies 3.4 meV per W below parallel spins. Relaxing this order promised next to no gain, so its structure is the one to which the parallel start relaxed. The list leaves out further states, from +18.0 up.", "The electrons with a U may settle in several states, and this is the lowest that a search found in this cell."]}}